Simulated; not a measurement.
{"formula": "Mg2Si2AsP3", "space_group": "C2", "property": "relaxed structure and formation energy", "method": {"name": "r²SCAN", "program": "dft", "known_error": "On compounds other than oxides and halides in our tests, it missed measured formation enthalpies by 0.06 eV per atom and volumes by 1.6% on average. Its competing phases and elements may have used one too. Put on one zero, their energies agreed within 0.13 meV per atom in nine of ten, but about one magnetic run in fifty ended in another state."}, "notes": ["A learned potential took the relaxation's first steps, and DFT finished it. No distortion of lower symmetry was looked for, except any that an order of spins or orbitals brings, so the crystal may be unstable against one.", "The hull is built from a list of measured and predicted phases of these elements, in the same method. Most of those were relaxed by a learned potential and then loosely by DFT, which in a few left the potential's cell as it was.", "A label such as P1 counts that element's sites, in the structure's order.", "The formation energy is relative to hcp Mg, diamond Si, black As (not its usual form) and black P (measured enthalpies usually start from red P or else from white P, which lies higher).", "Our list of phases has no other structure of this formula, so none was compared.", "The gap in r²SCAN is typically 20 to 30% too narrow, by our tests."], "structure": {"cell": {"a": 11.771, "b": 5.752, "c": 5.788, "beta": 118.86}, "sites": [["Mg", "4c", 0.129, 0, 0.8723], ["Si", "4c", 0.127, 0.512, 0.3821], ["As", "2a", 0, 0.2937, 0], ["P", "2b", 0, 0.7171, 0.5], ["P", "4c", 0.2502, 0.2594, 0.7063]], "relaxed_in": "r²SCAN", "before_relaxation": {"source": "a calculated one from the Open Quantum Materials Database", "space_group": "C2", "cell": {"a": 11.808, "b": 5.781, "c": 5.82, "beta": 118.77}, "sites": [["Mg", "4c", 0.1294, 0, 0.8726], ["Si", "4c", 0.1273, 0.5141, 0.383], ["As", "2a", 0, 0.2939, 0], ["P", "2b", 0, 0.7206, 0.5], ["P", "4c", 0.2499, 0.2608, 0.7068]]}}, "values": {"formation_energy_eV_per_atom": -0.498, "energy_above_hull_meV_per_atom": 3, "cohesive_energy_eV_per_atom": 3.72, "band_gap_eV": 1.57, "gap_is_direct": true, "least_direct_gap_eV": 1.57, "density_g_per_cm3": 2.64, "volume_Å3_per_atom": 21.45, "magnetic_order": "none", "dimensions_of_bonding": 3, "is_polar": true, "nearest_neighbours_Å": {"Si–P": 2.25, "Si–As": 2.35, "Mg–P": 2.54}, "neighbours": {"Mg": "3 P (1 at 2.54, 1 at 2.55 and 1 at 2.56 Å) and 1 As at 2.61 Å [MgP₃As tetrahedron, angles 102 to 121°]", "Si": "3 P (1 at 2.25 and 2 at 2.26 Å) and 1 As at 2.35 Å [SiP₃As tetrahedron]", "As": "2 Si at 2.35 Å (115° apart) and 2 Mg at 2.61 Å", "P1": "2 Si at 2.25 Å (117° apart) and 2 Mg at 2.54 Å", "P2": "2 Si at 2.26 Å (116° apart) and 2 Mg at 2.55 and 2.56 Å"}, "shortest_distances_of_other_pairs_Å": {"Mg–Si": 3.81, "Mg–Mg": 3.81, "Si–Si": 3.83}, "lowest_mixture_of_other_formulas": [{"formula": "MgSiP2", "space_group": "I-42d", "share_of_atoms": 0.75, "formation_energy_eV_per_atom": -0.527, "structure_is_from": "the Materials Project"}, {"formula": "MgSiAs2", "space_group": "I-42d", "share_of_atoms": 0.25, "formation_energy_eV_per_atom": -0.421, "structure_is_from": "the Materials Project"}], "energy_above_that_mixture_meV_per_atom": 3}, "notes_on_the_results": {"notes": ["Through its 1 As and 3 P, Mg shares corners with 4 Mg (Mg–P/As–Mg 96 to 100°) and 8 Si. Through its 1 As and 3 P, Si shares corners with 8 Mg and 4 Si (Si–P/As–Si 115 to 117°).", "No moments survive from a start with parallel spins.", "The band gap is direct, at Γ."]}, "run_times": {"relaxation_and_ground_state": ["The learned potential PET-MAD, first guess at the structure, which DFT may not use (8 atoms): 11 s on 4 vCPUs (AMD EPYC).", "r²SCAN single point, 2 runs (8 atoms): 9 s (60 k-points, spin-polarised) and 11 s (245 k-points) on 4 vCPUs (AMD EPYC).", "r²SCAN relaxation (8 atoms, 60 k-points, 5 steps): 9 s on 4 vCPUs (AMD EPYC).", "r²SCAN single point with band energies, 2 runs (8 atoms, 60 k-points): 10 s (bands at 5 k-points) and 20 s (bands at 86 k-points) on 4 vCPUs (AMD EPYC).", "Together these used 4.7 vCPU-minutes."]}}